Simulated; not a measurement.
{"formula": "Cr2TiS4", "space_group": "C2/m", "property": "magnetocrystalline anisotropy and orbital moments", "method": {"name": "r²SCAN with spin–orbit coupling, in the projected form, by second variation, summed by tetrahedra, without the spins' canting", "program": "dft", "known_error": "On 20 ferromagnetic metals in our tests, given their measured structures and orders, it had the measured easy direction for 16 and the anisotropy constant within a factor of two for 10, but another order can reverse its sign. r²SCAN has no unique form for spins that can tilt. On 60 random magnets with small cells, in the DFT code but with smearing, older PAW data and coarser k-meshes, the spin–orbit part in its multicollinear form, which we trust less, differed from the projected form's by a median of 21%, and had the other sign for 6."}, "notes": ["These values belong to the calculated collinear order, which may well not be the real one, and another order would have others.", "The anisotropy field is 2K/M, the magnetic hardness is √(K/μ₀M²), and the bound on the energy product is for a coercivity as large as that field.", "The anisotropy is for 0 K, and includes the dipolar energy. We haven't tested the orbital moments against measurements.", "An element's sites are numbered as they come in the structure.", "The remaining notes are on the crystal's structure and ground state.", "A non-collinear magnetic order, of which none was calculated, may be lower.", "r²SCAN can give a metal moments that are too large, or that the real one lacks, and can choose the wrong order."], "caution": "The crystal's structure or ground state is in some doubt; see the notes after the results.", "values": {"anisotropy_constant_MJ_per_m3": 0.017, "anisotropy_energy_meV_per_magnetic_atom": 0.0044, "easy_axis": "[0.01 0 1]", "hard_axis": "[1 0 0.94]", "direction_is_clear_of_the_k_point_error": true, "anisotropy_field_T": 0.058, "magnetic_hardness_parameter": 0.2, "bound_on_the_energy_product_kJ_per_m3": 32, "spin_magnetisation_T": 0.75, "orbital_moments_μB": {"spins along [0.01 0 1]": {"Cr": -0.015, "Ti": -0.011}, "spins along b": {"Cr": -0.015, "Ti": -0.014}}}, "structure": {"cell": {"a": 13.011, "b": 3.469, "c": 6.141, "beta": 117.67}, "sites": [["Cr", "4i", 0.2639, 0, 0.278], ["Ti", "2a", 0, 0, 0], ["S", "4i", 0.1292, 0, 0.4477], ["S", "4i", 0.3649, 0, 0.0245]], "relaxed_in": "r²SCAN", "starting_structure": "a calculated one from the Materials Project"}, "ground_state": {"method": "r²SCAN", "program": "dft", "energy_above_hull_meV_per_atom": 10, "magnetic_order": "ferromagnetic", "kind_of_order_is_decided_in_this_method": false}, "notes_on_the_results": {"notes": ["Spin–orbit coupling is added to the collinear state by second variation. In r²SCAN the spin moments within atomic spheres are Cr 2.96, Ti 1.07, S1 −0.09, S2 −0.05 μB. The magnetic atoms are taken to be those of Cr and Ti.", "The easiest direction is [0.01 0 1]. Spins along b cost 0.0044 meV per magnetic atom more, and along [1 0 0.94], the hardest, 0.0123. The barrier between the first two is K = 0.0172 MJ/m³, to within about 0.0001 from the k-points and how they are summed.", "In meV per magnetic atom, the energy along b less that along [0.01 0 1] is made of +0.0068 from spin–orbit coupling in second variation with smearing, −0.0001 from removing the smearing and −0.0023 from the dipolar fields between the atoms (without a sample's shape). Half the change in each element's spin–orbit energy is Cr +0.0080, Ti −0.0015, S +0.0003. That splits what two elements cause together equally between them, and would add up to the first part if second order were exact.", "Orbital moments are means over a site's atoms, projected on orthogonalised (Löwdin) atomic orbitals, in second variation, and positive where parallel to the atom's spin.", "The dipolar part is summed over the spin density of the run without spin–orbit coupling. It leaves out each atom's field on itself, taking an atom to be all the points that lie nearest to it. With touching spheres as the atoms, it would be −0.0025 meV per magnetic atom, in place of −0.0023.", "In its projected form, r²SCAN sees the spin density only along the direction that is being tested, so a tilt of the spins away from that direction has no exchange field. Symmetry lets the spins cant when they lie along some of these directions. The projected form leaves out the energy of that canting, which can exceed the whole anisotropy, and reverse its sign.", "The finest k-mesh has 3,072 points. The directions' energies are summed on it by tetrahedra, which have no smearing but converge more slowly with the k-mesh. The density, the spin and orbital moments and the elements' shares have a Gaussian smearing of 0.1 eV. The PAW data and the cutoff, of 528 eV, are the defaults of the DFT code.", "The remaining notes are on the crystal's structure and ground state.", "The magnetic order is undecided, since the lowest states are too close to rank with confidence.", "The gap depends on the order: in r²SCAN and on the same k-points, another state, with opposed spins and no net moment, has a gap of 0.24 eV.", "The ground state's bands, in r²SCAN, touch or overlap only slightly, and that functional can close a real gap."]}, "run_times": {"this_property": ["r²SCAN single point (7 atoms, 384 k-points, spin-polarised): 21 s on 4 vCPUs (Intel Xeon).", "NumPy and SciPy, dipolar sum over the spin density: 3 s on 4 vCPUs (Intel Xeon).", "r²SCAN single point with force-theorem magnetic anisotropy, continued from the converged state, 2 runs (7 atoms, 384 k-points, spin-polarised): 75 s and 4.1 min (3,072-point k-mesh for the non-self-consistent bands) on 4 vCPUs (Intel Xeon).", "Together these used 23 vCPU-minutes."]}}